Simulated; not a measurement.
{"formula": "Lu3Ni6Si2", "space_group": "Im-3m", "property": "electric field gradients and quadrupole couplings", "method": {"name": "r²SCAN", "program": "our DFT code", "known_error": "In our tests on 74 crystals, 83 quadrupole couplings of various elements lay typically 10% from the measured ones, and within 25% four times in five, though small ones can be far off."}, "notes": ["The gradients are for atoms at rest. Vzz is the tensor's principal value of largest size. A coupling is the size of eQVzz/h, for the isotope's tabulated quadrupole moment Q (Stone, IAEA, INDC(NDS)-0833, 2021).", "Spin–orbit coupling is left out, which can move the gradients at and beside Lu. In our tests it moved some heavy elements' by next to nothing, and Bi's in Bi₂Se₃ by over half.", "The gradient at Ni is less sure than the known error says. In our repeats of gradients over 0.3 × 10²¹ V/m² that passed our other checks, our DFT code's and VASP's sizes differed by over a quarter at 17 of 48 sites of Ni and 12 of 44 of Ir, against 4% of all others."], "caution": "Some of these results are doubtful; see the notes after them.", "structure": {"cell": {"a": 8.59}, "sites": [["Lu", "12e", 0.286, 0, 0], ["Ni", "24h", 0, 0.3306, 0.3306], ["Si", "8c", 0.25, 0.25, 0.25]], "relaxed_in": "r²SCAN", "starting_structure": "a calculated one from the Materials Project"}, "values": {"sites": {"Lu": {"Vzz_1e21_V_per_m2": 11.4, "asymmetry": 0.0, "Vzz_axis": "along ⟨100⟩", "isotope": "175Lu", "quadrupole_coupling_size_MHz": 963, "highest_NQR_line_MHz": 206}, "Ni": {"Vzz_1e21_V_per_m2": 2.09, "asymmetry": 0.47, "isotope": "61Ni", "quadrupole_coupling_size_MHz": 8.17, "highest_NQR_line_MHz": 4.23}, "Si": {"Vzz_1e21_V_per_m2": 0.51, "asymmetry": 0.0}}}, "ground_state": {"method": "r²SCAN", "program": "our DFT code", "energy_above_hull_meV_per_atom": 0, "magnetic_order": "none"}, "notes_on_the_results": {"notes": ["Among the atoms of Lu, Vzz lies along 3 different directions.", "At Ni and Si, a coarser mesh of k-points may change the gradient by up to a quarter, or by 0.04 × 10²¹ V/m² where it is small."]}, "run_times": {"this_property": ["Our DFT code, r²SCAN single point with electric field gradients (22 atoms, 9×9×9 k-mesh): 20 s on 16 vCPUs (AMD EPYC).", "Our DFT code, r²SCAN single point with electric field gradients (22 atoms, 7×7×7 k-mesh): 65 s on 4 vCPUs (Intel Xeon).", "Together these used 9.7 vCPU-minutes."]}}